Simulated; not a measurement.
{"formula": "ScSBr", "space_group": "Pmmn", "property": "one free layer's structure and bands, and the energy to peel it off the crystal", "method": {"name": "r²SCAN+rVV10, with HSE06 for the gap that is marked so", "program": "dft", "known_error": "In our tests its exfoliation energies lay within the wide scatter of measurements for three crystals and 35% under the one measurement for a fourth, the gaps of 11 monolayers were on average a fifth narrower than tunnelling spectra give on a substrate (which itself narrows them), and the ionisation energies of three dichalcogenides were within 0.15 eV of the usual values on a substrate, so that with the narrow gaps their affinities came out 0.4 to 0.6 eV too large, while wide-gap BN's ionisation energy was 1.5 eV too small. Those tests were all without HSE06."}, "notes": ["Here k is in the reciprocal vectors of the layer's cell.", "The layer's values leave out spin–orbit coupling.", "The shortest contact between the crystal's layers is Br–Br.", "The layer was relaxed with about 14 Å of vacuum between its images, keeping its symmetry, and wasn't tested for distortions or unstable vibrations. Its cell is converged to about 0.3% by its stress, with any steps made between relaxations in fixed cells.", "The space group and the ground state are the bulk crystal's, as are the sizes of the errors in the later notes, though their warnings about the method hold for the layer too.", "The remaining notes are on the crystal's structure and ground state.", "The gap in r²SCAN+rVV10 is typically 20 to 30% too narrow, by our tests."], "caution": "Some of these results are doubtful; see the notes after them.", "values": {"exfoliation_energy_meV_per_Å2": 13.7, "exfoliation_energy_meV_per_atom": 44, "layer_band_gap_eV": 2.49, "layer_gap_is_direct": null, "layer_least_direct_gap_eV": 2.52, "layer_least_direct_gap_at": "Γ", "layer_band_gap_hse06_eV": 3.21, "layer_ionisation_energy_eV": 7.01, "layer_electron_affinity_eV": 4.51, "layer_magnetic_order": "none", "layer_thickness_between_outermost_nuclei_Å": 5.83, "layer_strain_when_freed_percent": {"least": -0.3, "greatest": -0.2}, "layer_spacing_in_the_crystal_Å": 7.94, "shortest_contact_between_layers_Å": 3.83}, "structure": {"free_layer": {"layer_group_in_its_standard_setting": "pmmn", "cell": {"a": 3.748, "b": 5.079, "gamma": 90.0}, "columns": ["element", "x", "y", "height_Å"], "atoms": [["Sc", 0.75, 0.75, -1.037], ["Sc", 0.25, 0.25, 1.037], ["S", 0.75, 0.25, -0.725], ["S", 0.25, 0.75, 0.725], ["Br", 0.25, 0.75, -2.915], ["Br", 0.75, 0.25, 2.915]], "relaxed_in": "r²SCAN+rVV10"}, "bulk_crystal": {"origin_choice": 2, "cell": {"a": 3.755, "b": 5.094, "c": 7.941}, "sites": [["Sc", "2a", 0.25, 0.25, 0.1286], ["S", "2b", 0.25, 0.75, 0.093], ["Br", "2b", 0.25, 0.75, 0.6358]], "relaxed_in": "r²SCAN+rVV10", "starting_structure": "a calculated one, made by putting other elements into a structure from the Materials Project or the Crystallography Open Database and relaxing it with the learned potential PET-OMat"}}, "ground_state": {"method": "r²SCAN+rVV10", "program": "dft", "energy_above_hull_meV_per_atom": 0, "magnetic_order": "none"}, "notes_on_the_results": {"notes": ["The layer's gap comes out indirect, with its valence top at Γ and its conduction bottom at a point near k = (0.46, 0.12), but by under 0.1 eV, too little for the method to settle.", "In HSE06, by the DFT code, at the same positions and without spin–orbit coupling, the layer's gap is 3.21 eV, direct or nearly so. The crystal's gap in HSE06 is 3.08 eV."]}, "run_times": {"this_property": ["r²SCAN+rVV10 single point, 5 runs (6 atoms): from 4 s to 7 s (both of those: 120 k-points) on 4 vCPUs (AMD EPYC), summing to 30 s.", "r²SCAN+rVV10 relaxation in a fixed cell, 4 runs (6 atoms, 30 k-points, cell with vacuum): from 7 s (4 steps) to 11 s (5 steps) on 4 vCPUs (AMD EPYC), summing to 36 s.", "r²SCAN+rVV10 single point with band energies, 3 runs (6 atoms, 30 k-points, cell with vacuum): from 10 s (bands at 58 k-points) to 10 s (bands at 15 k-points) on 4 vCPUs (AMD EPYC), summing to 30 s.", "HSE06 single point with band energies, 2 runs (6 atoms, bands at 2 k-points): 9 s (72 k-points) and 11 s (30 k-points) on 16 vCPUs (AMD EPYC).", "Together these used 12 vCPU-minutes."]}}